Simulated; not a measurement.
{"step": "Ru(acac)3* → Ru(CH3C(O)CHC(CH2)O)(acac)2* + H*", "covered_by": "B*, 18 in the cell, or 10.6 a nm²", "abbreviations": {"acac": "acetylacetonate, C5H7O2"}, "face": "Ru(10-15)", "about": "Part of a network of reactions for the thermal atomic layer deposition of Ru on itself. The slab was cut from the crystal at rev-vdW-DF2's lattice (a = 2.711, c = 4.276 Å), and is 7.2 Å thick, with its lowest 50% of atoms held. It has narrow (0001) terraces, between steps of both close-packed sorts. In rev-vdW-DF2's tests of this slab with Cl, CO and an adatom, a finer k-mesh than the energies' moved an energy of adsorption by up to 0.01 eV (0.6%), a wider cell (where the site was the same) by 0.01 eV (0.6%), and more held layers by 0.13 eV (7.0%), where the percentages are of those energies' mean size.", "method": "Plane-wave PAW DFT in our DFT code. rev-vdW-DF2 made the structures and vibrations, from starts that learned potentials proposed, and r²SCAN+rVV10, optB88-vdW and RPBE are single points on those structures. optB88-vdW is close kin to rev-vdW-DF2, so their agreement shows little. RPBE has no dispersion, so it binds large fragments too weakly, to the slab and to each other. A star marks what is adsorbed. Energies are electronic, with no zero-point energy unless they say so. PET-MAD ran with D3 dispersion. The slab is Ru100, with its lowest 50 atoms held, in a cell of 1.69 nm² by 30 Å, with a dipole correction. Its k-mesh is 2×2 shifted for structures and 2×2 shifted for energies, which are extrapolated from a Gaussian smearing of 0.2 eV. Each energy had a search for lower electronic states. rev-vdW-DF2's also tested for a magnet, and the other methods have spin only where it found one. In a bond or a structure the slab's atoms are marked (s) and the layer's (l), and z is from the slab's highest atom under the layer alone. Atoms count as bonded within 1.22 times the sum of their covalent radii plus 0.1 Å, and hollows of different stacking aren't told apart. Wavenumbers are with the slab held still, so by the reduced mass the stretch of a bond to one of its atoms is too low, by up to about half where that atom is much the lighter. The layer is held still too, so the stretch of a heavy atom's bond to one of its light atoms can be several times too low. The layer serves as the surface. Its atoms stay near their places in the lowest arrangement found in which all touch the slab, and none of the slab's moves by over about 1.8 Å. Each energy is taken against that layer alone. Whatever the equation names is added to the whole layer. Whether such a layer would form, or last at a process's temperature, isn't tested here. Each reactant and product is at its lowest found, in a cell of its own with the whole layer.", "the_layer_alone_in_rev-vdW-DF2": {"copies_by_their_bonds": {"B to 5 Ru": 13, "B to 4 Ru": 4, "B to 3 Ru": 1}, "contacts_of_bonding_length_between_copies": {"B–B": 11}, "it_rebuilds_the_face": "It moves atoms of the slab by up to about 1.5 Å."}, "search": "The learned potential PET-MAD began 18 scans and 40 guesses with the bonds half made, and refined the lowest. DFT tried 1 of its lowest paths, and a lower one may exist. Moves between sites are taken to be faster than the step.", "known_errors": ["Against 15 barriers of small molecules on Ru, Rh, Ir and NiAl, derived from measurements (three are those of functionals that match molecular beams, one of them RPBE), the mean absolute error was 0.41 eV (46% of the mean size) in rev-vdW-DF2, 0.50 (55%) in r²SCAN+rVV10, 0.35 (39%) in optB88-vdW and 0.16 (18%) in RPBE. On average rev-vdW-DF2 put the 7 from the gas 0.56 eV (77%) too low, the 5 splittings on the surface 0.29 eV (31%) too low and the 3 recombinations 0.28 eV (22%) too high. In rev-vdW-DF2, 29 differences between them of over 0.2 eV (0.87 on average) were 58% off, and 86% had the right sign. So rev-vdW-DF2 missed our pass mark (0.2 eV and 25%, with differences under 50% off and 85% right in sign). RPBE met it. Trends between faces are barely tested. No measured case had a halogen, a precursor or a large ligand, or was on Mo or a silicide.", "In all 26 whole reactions that were checked against tabulated enthalpies (of metal halides, carbonyls and RuO₄), all four methods put the way from the gaseous precursor to the film too far uphill, by a mean 1.6 to 1.9 eV a molecule (47% to 57% of the mean size). Their spread doesn't show this error, and how it's shared among the steps is unknown.", "That check is of clean faces. Among spectators only two values were checked, water's binding among O on Ru and CO's barrier to burning among O on Rh (with 0.44 of a layer, against the measured 0.5), and the mean absolute error was 0.18 eV (20% of the mean size) in rev-vdW-DF2, 0.33 (37%) in r²SCAN+rVV10, 0.18 (21%) in optB88-vdW and 0.27 (30%) in RPBE. These are too few for a pass.", "A lower arrangement may exist. A fragment that is no step's reactant has seldom had such a start.", "Of 161 random states and tops on covered faces, a search twice as long from another seed found one lower by over 0.1 eV for 29 (18%), by 1.12 eV at most, and only a higher one for 25. It found one for 1 of the 2 that had none.", "In 14 random cases with no spin in the narrower cells, VASP's r²SCAN+rVV10 gave the saddles' heights over their two ends within 0.008 eV of this program's on average (1.0% of their mean size), and 0.04 eV at worst."], "outcome": "The top is a saddle that was converged on DFT's forces, with a negative curvature along its mode. DFT relaxations from its two sides gave the structures before and after it. Those could stop at 0.05 eV/Å, so either may be a shelf and no true minimum.", "top_above_the_reactants_eV": {"covered": {"rev-vdW-DF2": 0.46, "r²SCAN+rVV10": 0.44, "optB88-vdW": 0.48, "RPBE": 0.39, "range": "0.09 eV, 20% of their mean size (0.04 eV without RPBE)"}, "clean": {"rev-vdW-DF2": 0.45, "r²SCAN+rVV10": 0.45, "optB88-vdW": 0.56, "RPBE": 0.73}}, "top_above_the_free_molecule_eV": {"covered": {"rev-vdW-DF2": -2.72, "r²SCAN+rVV10": -3.2, "optB88-vdW": -2.66, "RPBE": 0.28, "range": "3.48 eV, 157% of their mean size (0.54 eV without RPBE)", "signs": "differ, but only by RPBE's"}, "clean": {"rev-vdW-DF2": -5.15, "r²SCAN+rVV10": -5.98, "optB88-vdW": -5.07, "RPBE": -0.71}}, "rise_of_the_top_from_the_clean_face_eV": {"rev-vdW-DF2": 2.43, "r²SCAN+rVV10": 2.78, "optB88-vdW": 2.41, "RPBE": 0.99, "range": "1.79 eV, 83% of their mean size (0.37 eV without RPBE)", "signs": "agree"}, "rates": {"about": "By transition-state theory, at kT/h over the highest in free energy of the top and the two sides, with no tunnelling, diffusion or count of equivalent paths. Where two fragments meet, a constant is per site, and is to be multiplied by both coverages. The adsorbate's atoms vibrate harmonically on a rigid slab, with imaginary modes and those under 50 cm⁻¹ raised to that, which understates the entropy of what is loosely bound. They leave out the layer's own vibrations and the entropy of its arrangements. The products apart have no energy here, so no rise to them is counted.", "°C": [200, 300, 400], "forward": {"rev-vdW-DF2_zero_point_change_to_the_top_eV": -0.13, "rev-vdW-DF2_prefactor_over_the_top_at_300_°C_per_s": "6.7e+12", "log10_rate_constant_per_s": {"rev-vdW-DF2": [9.2, 9.9, 10.4], "r²SCAN+rVV10": [9.4, 10.1, 10.5], "optB88-vdW": [9.0, 9.7, 10.2], "RPBE": [10.0, 10.5, 10.9], "range": [1.0, 0.8, 0.7], "range_without_RPBE": [0.4, 0.4, 0.3]}}, "from_the_gas": {"about": "Of an ideal gas that is trapped at every collision, and then either leaves or takes this step, on 15 sites a nm².", "collisions_per_site_and_s_at_10_Pa": [4000.0, 3700.0, 3400.0], "log10_chance_per_collision": {"rev-vdW-DF2": [0.0, 0.0, 0.0], "r²SCAN+rVV10": [0.0, 0.0, 0.0], "optB88-vdW": [0.0, 0.0, 0.0], "RPBE": [-11.5, -11.1, -10.8], "range": [11.5, 11.1, 10.8], "range_without_RPBE": [0.0, 0.0, 0.0]}}}, "in_rev-vdW-DF2": {"apart": {"Ru(acac)3*": "C to 1 Ru (×4); O to 1 Ru (×2)"}, "along_the_path": {"before": {"eV_against_the_top_on_the_structures_mesh": -0.3, "parting_C25–H27_Å": 1.16, "bonded": "H to 1 Ru; O to 1 Ru (×2); C to 1 Ru (×2)"}, "top": {"eV_against_the_top_on_the_structures_mesh": 0.0, "parting_C25–H27_Å": 1.56, "bonded": "C to 1 Ru (×3); H to 1 Ru; O to 1 Ru (×2)"}, "after": {"eV_against_the_top_on_the_structures_mesh": -0.65, "parting_C25–H27_Å": 2.55, "bonded": "C to 1 Ru (×3); H to 2 Ru; O to 1 Ru (×2)"}}, "at_the_top": {"bonds_to_the_slab_Å": {"C25–Ru(s)": [2.31], "H27–Ru(s)": [1.64], "O29–Ru(s)": [2.07], "C36–Ru(s)": [2.22], "C38–Ru(s)": [2.23], "O43–Ru(s)": [2.09]}, "own_bonds_Å": {"C2–C6": 1.51, "Ru1–O7": 1.99, "C6–O7": 1.29, "C6–C8": 1.4, "C8–C10": 1.4, "C10–C11": 1.5, "Ru1–O15": 2.0, "C10–O15": 1.29, "C16–C20": 1.5, "Ru1–O21": 2.0, "C20–O21": 1.28, "C20–C22": 1.41, "C22–C24": 1.39, "C24–C25": 1.47, "Ru1–O29": 2.08, "C24–O29": 1.34, "C30–C34": 1.5, "Ru1–O35": 2.04, "C34–O35": 1.28, "C34–C36": 1.45, "C36–C38": 1.44, "C38–C39": 1.5, "Ru1–O43": 2.06, "C38–O43": 1.4}, "bader_charge_e": -0.47, "bader_charges_e": {"Ru1": 1.54, "C2": 0.03, "C6": 0.72, "O7": -1.07, "C8": -0.05, "C10": 0.73, "C11": 0.03, "O15": -1.07, "C16": 0.01, "C20": 0.75, "O21": -1.06, "C22": -0.03, "C24": 0.6, "C25": -0.13, "O29": -1.06, "C30": 0.01, "C34": 0.79, "O35": -1.07, "C36": -0.13, "C38": 0.42, "C39": 0.03, "O43": -1.01}, "work_function_eV": {"the_layer_alone": 5.22, "with_it": 3.95}, "moment_of_the_cell_μB": 0.52, "wavenumbers_cm-1": "835i 38 50 57 64 71 74 82 84 91 97 103 104 115 126 157 163 175 180 201 207 213 221 227 233 247 254 260 268 293 299 307 327 342 357 370 400 413 429 438 459 462 489 509 532 560 576 602 611 630 645 653 656 674 682 716 767 772 777 812 884 900 927 935 939 970 985 992 1000 1003 1004 1008 1011 1011 1016 1017 1085 1123 1155 1178 1187 1242 1247 1263 1329 1333 1340 1346 1349 1351 1382 1384 1396 1398 1404 1404 1418 1420 1423 1423 1424 1434 1444 1452 1456 1507 1510 1516 1939 2884 2930 2930 2953 2954 2981 2985 2998 2998 3004 3006 3010 3036 3036 3044 3046 3050 3051 3088 3109", "structure_Å": "Ru1 0.00 0.00 3.14; C2 1.81 -2.11 6.38; H3 1.64 -2.12 7.46; H4 1.69 -3.13 5.98; H5 2.86 -1.81 6.19; C6 0.88 -1.17 5.66; O7 1.02 -1.18 4.38; C8 -0.04 -0.40 6.38; H9 -0.04 -0.53 7.46; C10 -0.97 0.51 5.85; C11 -1.92 1.24 6.76; H12 -2.96 0.99 6.49; H13 -1.80 2.32 6.61; H14 -1.76 1.00 7.81; O15 -1.11 0.79 4.60; C16 2.57 3.44 3.23; H17 3.17 3.10 4.09; H18 2.37 4.51 3.29; H19 3.17 3.26 2.32; C20 1.31 2.63 3.13; O21 1.43 1.38 3.38; C22 0.09 3.26 2.81; H23 0.07 4.35 2.87; C24 -1.09 2.65 2.40; C25 -2.34 3.41 2.28; H26 -3.23 2.79 2.46; H27 -2.20 4.54 1.20; H28 -2.34 4.27 2.97; O29 -1.13 1.36 2.03; C30 -2.02 -3.78 2.66; H31 -1.60 -4.80 2.59; H32 -2.71 -3.65 1.81; H33 -2.60 -3.66 3.58; C34 -0.95 -2.74 2.58; O35 -1.31 -1.55 2.86; C36 0.40 -3.13 2.23; H37 0.72 -4.10 2.63; C38 1.43 -2.21 1.81; C39 2.86 -2.36 2.23; H40 2.99 -1.86 3.21; H41 3.13 -3.42 2.32; H42 3.53 -1.89 1.50; O43 1.05 -0.88 1.60; Ru(s) -3.04 3.67 0.09; Ru(s) -1.77 1.13 0.08; Ru(s) 0.83 -3.47 0.07; Ru(s) 0.50 -0.60 -0.40"}}, "notes": ["Ru(acac)3* is bound differently on the clean face (Ru to 2 Ru; O to 1 Ru (×4); C to 1 Ru (×3); C to 2 Ru), so the two faces' values are of unlike states.", "Ru(acac)3* is taken as it lands from the gas, with no full bond from its Ru to the slab. A form with one may be much lower, and may be the one in which it lands on another face.", "The two faces' tops are bound in unlike ways, so their difference includes a change of path."], "doubts": ["Some of these results are doubtful; see the notes after them."], "notes_on_the_results": {"doubts": ["Ru(acac)3* moves an atom of the slab or the layer by 0.83 Å, so it doesn't simply lie on the face as that was cut.", "Ru(acac)3* had the program's warning on its electronic state: unconfirmed state.", "The top moves an atom of the slab or the layer by 0.92 Å, so it doesn't simply lie on the face as that was cut."]}, "run_times": ["a search for a fragment's layers with the learned potential PET-MAD (140 atoms): 4,195 s on 16 vCPUs (Intel Xeon).", "anneals by molecular dynamics, and relaxations with a learned potential, and not DFT (118 atoms): 108 s on one shared H100.", "relaxations with a learned potential, and not DFT (118 atoms): 1 s on one shared H100.", "rev-vdW-DF2 relaxation of a slab in our DFT code, 5 runs (118 atoms): 183 to 428 s each on 16 vCPUs (AMD EPYC, Intel Xeon).", "rev-vdW-DF2 single point on a slab in our DFT code, with a search for lower electronic states, 4 runs (118 to 161 atoms): 89 to 1,231 s each on 16 vCPUs (AMD EPYC, Intel Xeon).", "a search for a fragment's poses with the learned potential PET-MAD (161 atoms): 3,137 s on 16 vCPUs (AMD EPYC).", "a search for a step's saddles with the learned potential PET-MAD (161 atoms): 2,564 s on 16 vCPUs (Intel Xeon).", "rev-vdW-DF2 search for a saddle and its ends in our DFT code, with the learned potential PET-MAD choosing the steps (161 atoms): 6,255 s on 16 vCPUs (Intel Xeon).", "r²SCAN+rVV10 single point on a slab in our DFT code, with a search for lower electronic states (118 atoms): 303 s on 16 vCPUs (AMD EPYC).", "optB88-vdW single point on a slab in our DFT code, with a search for lower electronic states, 2 runs (118 to 161 atoms): 78 to 1,354 s each on 16 vCPUs (AMD EPYC, Intel Xeon).", "RPBE single point on a slab in our DFT code, with a search for lower electronic states, 2 runs (118 to 161 atoms): 90 to 1,104 s each on 16 vCPUs (Intel Xeon).", "a single point in our DFT code, with no result as it passed its time limit: 10,804 s on 16 vCPUs (Intel Xeon).", "r²SCAN+rVV10 single point on a slab in our DFT code, with a search for lower electronic states (161 atoms): 6,353 s on 32 vCPUs (Intel Xeon).", "rev-vdW-DF2 force constants of an adsorbate by finite differences in our DFT code, 8 runs (161 atoms): 3,060 to 10,768 s each on 16 vCPUs (AMD EPYC, Intel Xeon)."]}